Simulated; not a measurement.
{"formula": "LaFe6Ga6", "space_group": "Immm", "property": "electric field gradients and quadrupole couplings", "method": {"name": "r²SCAN", "program": "dft", "known_error": "In our tests on 74 crystals, none a known magnet or with a U, 83 quadrupole couplings lay typically 10% from the measured ones, but small ones can be far off, and in four salts with nearly degenerate d orbitals Fe's Mössbauer splittings were mostly 1.6 to 3 times too large."}, "notes": ["The gradients are for atoms at rest. Vzz is the tensor's principal value of largest size. A coupling is the size of eQVzz/h, for the isotope's tabulated quadrupole moment Q (Stone, IAEA, INDC(NDS)-0833, 2021). A site's number counts its element's sites in the structure's order.", "The gradients are those of the magnetic state, whose order, uneven filling of the orbitals or slight distortion can give a site a gradient or an asymmetry that the structure's symmetry forbids. Where it makes a site's atoms differ, the largest is given. An NQR line leaves out the hyperfine field of that order, which would split it.", "The remaining notes are on the crystal's structure and ground state.", "r²SCAN puts the magnetic metals Cr, Fe and Co too low in energy beside many of their compounds, so one that has been made can seem unstable, most of all where that element is among its competing phases.", "r²SCAN can give a metal moments that are too large, or that the real one lacks, and can choose the wrong order."], "caution": "Some of these results are doubtful; see the notes after them.", "structure": {"cell": {"a": 5.032, "b": 8.749, "c": 8.765}, "sites": [["La", "2a", 0, 0, 0], ["Fe", "4h", 0, 0.2582, 0.5], ["Fe", "8k", 0.25, 0.25, 0.25], ["Ga", "4g", 0, 0.338, 0], ["Ga", "4i", 0, 0, 0.3503], ["Ga", "4j", 0.5, 0, 0.2024]], "relaxed_in": "r²SCAN", "starting_structure": "a calculated one from the Alexandria database"}, "values": {"sites": {"La": {"Vzz_1e21_V_per_m2": -9.23, "asymmetry": 0.85, "isotope": "139La", "quadrupole_coupling_size_MHz": 46.0, "highest_NQR_line_MHz": 9.09}, "Fe1": {"Vzz_1e21_V_per_m2": -6.52, "asymmetry": 0.82}, "Fe2": {"Vzz_1e21_V_per_m2": -5.69, "asymmetry": 0.91}, "Ga1": {"Vzz_1e21_V_per_m2": 4.58, "asymmetry": 0.48, "Vzz_axis": "along b (along its bonds to Ga and La)", "isotope": "69Ga", "quadrupole_coupling_size_MHz": 18.9, "highest_NQR_line_MHz": 9.82}, "Ga2": {"Vzz_1e21_V_per_m2": 9.61, "asymmetry": 0.94, "Vzz_axis": "along a", "isotope": "69Ga", "quadrupole_coupling_size_MHz": 39.7, "highest_NQR_line_MHz": 22.6}, "Ga3": {"Vzz_1e21_V_per_m2": -10.1, "asymmetry": 0.65, "Vzz_axis": "along b", "isotope": "69Ga", "quadrupole_coupling_size_MHz": 41.7, "highest_NQR_line_MHz": 22.3}}}, "ground_state": {"method": "r²SCAN", "program": "dft", "energy_above_hull_meV_per_atom": 77, "magnetic_order": "ferromagnetic"}, "notes_on_the_results": {"notes": ["By Löwdin's projections, Ga1's p orbital along the axis of Vzz holds 0.71 electrons, and the two across it 0.83 each on average; Ga2's p orbital along the axis of Vzz holds 0.62 electrons, and the two across it 0.88 each on average; Ga3's p orbital along the axis of Vzz holds 1.00 electrons, and the two across it 0.73 each on average. These counts move charge from anions to cations, so they compare only between sites with like neighbours, and to about 0.03 electron. In our tests such counts followed large changes of a gradient, but not always those of about 10%.", "At La, Fe1 and Fe2, a coarser mesh of k-points may change the gradient by up to a quarter, or by 0.04 × 10²¹ V/m² where it is small.", "Where the asymmetry is near 1, Vzz's sign and axis say little."]}, "run_times": {"this_property": ["r²SCAN single point with electric field gradients, 2 runs (13 atoms, spin-polarised): 42 s (500 k-points) and 83 s (1,215 k-points) on 16 vCPUs (AMD EPYC).", "r²SCAN single point (13 atoms, 576 k-points, spin-polarised): 39 s on 16 vCPUs (AMD EPYC).", "Together these used 44 vCPU-minutes."]}}